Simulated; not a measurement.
{"formula": "Sc3TaFe8", "space_group": "R3m", "property": "electric field gradients and quadrupole couplings", "method": {"name": "r²SCAN", "program": "dft", "known_error": "In our tests on 74 crystals, none a known magnet or with a U, 83 quadrupole couplings lay typically 10% from the measured ones, but small ones can be far off, and in four salts with nearly degenerate d orbitals Fe's Mössbauer splittings were mostly 1.6 to 3 times too large."}, "notes": ["The gradients are for atoms at rest. Vzz is the tensor's principal value of largest size. A coupling is the size of eQVzz/h, for the isotope's tabulated quadrupole moment Q (Stone, IAEA, INDC(NDS)-0833, 2021). A site's number counts its element's sites in the structure's order.", "Spin–orbit coupling is left out, which can move the gradients at and beside Ta. In our tests it moved some heavy elements' by next to nothing, and Bi's in Bi₂Se₃ by over half.", "The gradients are those of the magnetic state, whose order, uneven filling of the orbitals or slight distortion can give a site a gradient or an asymmetry that the structure's symmetry forbids. Where it makes a site's atoms differ, the largest is given. An NQR line leaves out the hyperfine field of that order, which would split it.", "The remaining notes are on the crystal's structure and ground state.", "The magnetic orders were compared without spin–orbit coupling, which is strong on Ta, and can change which is lowest.", "r²SCAN can give a metal moments that are too large, or that the real one lacks, and can choose the wrong order."], "caution": "Some of these results are doubtful; see the notes after them.", "values": {"sites": {"Sc1": {"Vzz_1e21_V_per_m2": 0.51, "asymmetry": 0.0, "Vzz_axis": "along c (towards a neighbouring Sc)", "isotope": "45Sc", "quadrupole_coupling_size_MHz": 2.69, "highest_NQR_line_MHz": 0.576}, "Sc2": {"Vzz_1e21_V_per_m2": 0.06, "asymmetry": 0.0, "Vzz_axis": "along c (towards a neighbouring Sc)", "isotope": "45Sc", "quadrupole_coupling_size_MHz": 0.315, "highest_NQR_line_MHz": 0.067}, "Sc3": {"Vzz_1e21_V_per_m2": -0.6, "asymmetry": 0.0, "Vzz_axis": "along c (towards a neighbouring Ta)", "isotope": "45Sc", "quadrupole_coupling_size_MHz": 3.19, "highest_NQR_line_MHz": 0.684}, "Ta": {"Vzz_1e21_V_per_m2": -1.45, "asymmetry": 0.0, "isotope": "181Ta", "quadrupole_coupling_size_MHz": 111, "highest_NQR_line_MHz": 23.7}, "Fe1": {"Vzz_1e21_V_per_m2": -6.86, "asymmetry": 0.0}, "Fe2": {"Vzz_1e21_V_per_m2": -6.24, "asymmetry": 0.0}, "Fe3": {"Vzz_1e21_V_per_m2": -6.24, "asymmetry": 0.09}, "Fe4": {"Vzz_1e21_V_per_m2": -6.44, "asymmetry": 0.01}}}, "structure": {"cell": {"a": 4.941, "c": 24.217}, "sites": [["Sc", "3a", 0, 0, 0], ["Sc", "3a", 0, 0, 0.125], ["Sc", "3a", 0, 0, 0.4997], ["Ta", "3a", 0, 0, 0.6246], ["Fe", "3a", 0, 0, 0.3122], ["Fe", "3a", 0, 0, 0.8123], ["Fe", "9b", 0.1658, 0.8342, 0.897], ["Fe", "9b", 0.1674, 0.8326, 0.3942]], "relaxed_in": "r²SCAN", "starting_structure": "a calculated one from the Alexandria database"}, "ground_state": {"method": "r²SCAN", "program": "dft", "energy_above_hull_meV_per_atom": 0, "magnetic_order": "ferrimagnetic"}, "notes_on_the_results": {"notes": ["At Ta, Fe1, Fe2, Fe3 and Fe4, a coarser mesh of k-points may change the gradient by up to a quarter, or by 0.04 × 10²¹ V/m² where it is small."]}, "run_times": {"this_property": ["r²SCAN single point with electric field gradients, 2 runs (12 atoms, spin-polarised): 28 s (500 k-points) and 72 s (1,323 k-points) on 16 vCPUs (AMD EPYC)."]}}